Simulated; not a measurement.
{"formula": "BiHfTe", "space_group": "R-3m", "property": "electric field gradients and quadrupole couplings", "method": {"name": "r²SCAN+rVV10", "program": "dft", "known_error": "In our tests on 74 crystals, 83 quadrupole couplings of various elements lay typically 10% from the measured ones, and within 25% four times in five, though small ones can be far off."}, "notes": ["The gradients are for atoms at rest. Vzz is the tensor's principal value of largest size. A coupling is the size of eQVzz/h, for the isotope's tabulated quadrupole moment Q (Stone, IAEA, INDC(NDS)-0833, 2021, and for Bi arXiv:2503.19488). The gradients are calculated with harder PAW data than usual, which can change the gradients at elements other than Bi by about a tenth.", "Spin–orbit coupling is left out, which can move the gradients at and beside Bi, Hf and Te. In our tests it moved some heavy elements' by next to nothing, and Bi's in Bi₂Se₃ by over half."], "caution": "Some of these results are doubtful; see the notes after them.", "values": {"sites": {"Bi": {"Vzz_1e21_V_per_m2": -62.6, "asymmetry": 0.0, "Vzz_axis": "along c", "isotope": "209Bi", "quadrupole_coupling_size_MHz": 639, "highest_NQR_line_MHz": 106}, "Hf": {"Vzz_1e21_V_per_m2": -12.0, "asymmetry": 0.0, "isotope": "177Hf", "quadrupole_coupling_size_MHz": 976, "highest_NQR_line_MHz": 209}, "Te": {"Vzz_1e21_V_per_m2": -2.86, "asymmetry": 0.0}}}, "structure": {"cell": {"a": 3.745, "c": 44.026}, "sites": [["Bi", "6c", 0, 0, 0.13], ["Hf", "6c", 0, 0, 0.4137], ["Te", "6c", 0, 0, 0.2943]], "relaxed_in": "r²SCAN+rVV10", "starting_structure": "a calculated one from the Alexandria database"}, "ground_state": {"method": "r²SCAN+rVV10", "program": "dft", "energy_above_hull_meV_per_atom": 115, "magnetic_order": "none"}, "notes_on_the_results": {"notes": ["By Löwdin's projections, Bi's p orbital along the axis of Vzz holds 1.29 electrons, and the two across it 1.00 each on average. These counts move charge from anions to cations, so they compare only between sites with like neighbours, and to about 0.03 electron. In our tests such counts followed large changes of a gradient, but not always those of about 10%.", "At Hf and Te, a coarser mesh of k-points may change the gradient by up to a quarter, or by 0.04 × 10²¹ V/m² where it is small."]}, "run_times": {"this_property": ["r²SCAN+rVV10 single point with electric field gradients, 2 runs (6 atoms, 800 eV cutoff): 56 s (1,323 k-points) and 66 s (2,450 k-points) on 16 vCPUs (Intel Xeon).", "r²SCAN+rVV10 single point (6 atoms, 675 k-points): 41 s on 4 vCPUs (Intel Xeon).", "Together these used 35 vCPU-minutes."]}}